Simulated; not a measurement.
{"formula": "PdIn", "space_group": "Pm-3m", "property": "the elastic constants, and the bulk, shear and Young's moduli, in HSE06", "method": {"name": "small strains in HSE06, starting from the crystal as relaxed in HSE06", "program": "dft", "run_in": "HSE06", "as_run": ["The DFT code strained the relaxed crystal in HSE06. Its stresses are corrected for a coarse k-mesh by runs of r²SCAN. r²SCAN has next to no gap there, so a second coarse mesh checks that correction."], "in_general": "The crystal is relaxed in HSE06, with D3 dispersion if its ground state is in HSE06+D3 or has layers, chains or molecules, and strained slightly along each independent direction, in its magnetic order. Each cell's atoms are relaxed on a coarse k-mesh, and r²SCAN's change of stress on a fine one corrects for that, except in magnetic, correlated or nearly gapless insulators. The moduli are Hill's means at 0 K. The DFT code relaxes the crystal and each strained cell's atoms, and gives the stresses. Our own scripts combine them and fit the constants.", "caveats": ["Those differ slightly, which adds to the error of any difference between the runs, and can by itself fail a check."]}, "values": {"bulk_modulus_in_HSE06_in_GPa": 131, "shear_modulus_in_HSE06_in_GPa": 38, "Young's_modulus_in_HSE06_in_GPa": 103}, "structure": {"cell": {"a": 3.27}, "sites": [["Pd", "1a", 0, 0, 0], ["In", "1b", 0.5, 0.5, 0.5]], "relaxed_in": "HSE06", "starting_structure": "a calculated one from the Materials Project"}, "notes_on_the_results": {"notes": ["The DFT code strained the relaxed crystal in HSE06. Its stresses are corrected for a coarse k-mesh by runs of r²SCAN. r²SCAN has next to no gap there, so a second coarse mesh checks that correction.", "Elastic constants in GPa (atoms relaxed under strains of about 2%): C₁₁ = 157, C₁₂ = 118, C₄₄ = 58.2.", "A polycrystal, by Hill's mean: bulk modulus 131 GPa, shear modulus 37.7 GPa, Young's modulus 103 GPa, Poisson's ratio 0.37.", "With 2,048 k-points on the coarse mesh in place of 1,372, the bulk and shear moduli are 131 and 37.8 GPa, and single strains' stiffnesses move by up to 8%.", "Held at HSE06's lattice and not its own, and with its atoms relaxed, r²SCAN gives a bulk modulus of 132 GPa and a shear modulus of 34.7 GPa."], "on_the_method": {"caveats": ["With 2,048 k-points on the coarse mesh in place of 1,372, the bulk and shear moduli are 131 and 37.8 GPa, and single strains' stiffnesses move by up to 8%."]}}, "run_times": {"this_calculation": ["r²SCAN relaxation in a fixed cell for the elastic constants (2 atoms, 25×25×25 k-mesh, 1 step): 7 s on 4 vCPUs (AMD EPYC).", "r²SCAN relaxation in a fixed cell for the elastic constants, 2 runs (2 atoms, 25×25×25 k-mesh, 1 step): 9 to 10 s each on 16 vCPUs (AMD EPYC).", "HSE06 relaxation in a fixed cell for the elastic constants, 2 runs (2 atoms, 1,372 k-points, 1 step): 37 to 59 s each on 16 vCPUs.", "r²SCAN single point for the elastic constants, 4 runs (2 atoms): from 5 s (1,372 k-points) to 6 s (2,048 k-points) on 4 vCPUs (AMD EPYC), summing to 22 s.", "r²SCAN single point for the elastic constants, 2 runs (2 atoms, 25×25×25 k-mesh): 20 to 21 s each on 4 vCPUs (AMD EPYC).", "HSE06 single point for the elastic constants, 2 runs (2 atoms, 2,048 k-points): 60 s to 2.3 min each on 16 vCPUs (AMD EPYC).", "Together these used 88 vCPU-minutes."]}}